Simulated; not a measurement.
{"formula": "MnAu2(CN)8·8H2O", "space_group": "P-1", "property": "effective masses", "method": {"name": "r²SCAN+rVV10 without spin–orbit coupling or phonons, as the bare bands' conductivity masses, averaged over each edge's carriers at 300 K", "program": "The DFT code and BoltzTraP2 26.3.1", "known_error": "We have no test on magnets or on bands as narrow as its holes', whose masses depend strongly on the functional, and whose real carriers often hop as small polarons."}, "notes": ["A carrier's mass is the harmonic mean over directions.", "The distance to the next band is the least at one k-point, among the states within 0.1 eV of the edge.", "A density-of-states mass is that of one band with both spins which would hold as many carriers.", "The moments are held in their order, which a real crystal may have lost at 300 K. Another order, even of nearly the same energy, can halve or double a heavy mass.", "Values are capped at 50 mₑ. A heavier mass is only rough, and the interpolation's noise can make it far too light.", "Coordinates of k are in the reciprocal axes of the conventional cell.", "The remaining notes are on the crystal's structure and ground state.", "Without a U, the gap in r²SCAN+rVV10 of a compound with moments on an open d shell can be several times too narrow.", "r²SCAN+rVV10 can choose the wrong magnetic order, or give one to a crystal that really has none."], "caution": "Some of these results are doubtful; see the notes after them.", "values": {"electron_mass_mₑ": 3.0, "electron_masses_by_direction_mₑ": {"at 10° from b": 1.4, "at 13° from the normal to the bc plane": 3.9, "at 6° from the normal to the ab plane": 23}, "electron_density_of_states_mass_mₑ": 3.3, "effective_density_of_conduction_states_at_300_K_per_cm3": 1.5e+20, "conduction_bottom_at": "zone-boundary point k = (0.5, 0, 0)", "distance_to_the_next_conduction_band_of_its_spin_eV": 0.08, "distance_to_the_conduction_bottom_of_the_other_spin_eV": 0.0, "hole_mass_mₑ": "over 50", "hole_masses_by_direction_mₑ": {"at 16° from b": "over 50", "at 16° from [111]": "over 50", "at 20° from a": "over 50"}, "hole_density_of_states_mass_mₑ": 12, "effective_density_of_valence_states_at_300_K_per_cm3": 9.8e+20, "valence_top_at": "zone-boundary point k = (0.5, −0.5, 0)", "distance_to_the_next_valence_band_of_its_spin_eV": 0.12, "distance_to_the_valence_top_of_the_other_spin_eV": 2.68}, "structure": {"cell": {"a": 6.406, "b": 8.312, "c": 10.249, "alpha": 93.72, "beta": 104.51, "gamma": 99.54}, "sites": [["Mn", "1a", 0, 0, 0], ["Au", "1f", 0.5, 0, 0.5], ["Au", "1g", 0, 0.5, 0.5], ["C", "2i", 0.0063, 0.4248, 0.6813], ["C", "2i", 0.0984, 0.7299, 0.5891], ["C", "2i", 0.3272, 0.0077, 0.3103], ["C", "2i", 0.4519, 0.2236, 0.5525], ["O", "2i", 0.0181, 0.2654, 0.0303], ["O", "2i", 0.2671, 0.0324, 0.9074], ["O", "2i", 0.4013, 0.4518, 0.163], ["O", "2i", 0.4118, 0.7018, 0.0007], ["N", "2i", 0.0158, 0.3844, 0.7878], ["N", "2i", 0.156, 0.8628, 0.6422], ["N", "2i", 0.2312, 0.0128, 0.1997], ["N", "2i", 0.4271, 0.3536, 0.5842], ["H", "2i", 0.0206, 0.3112, 0.944], ["H", "2i", 0.1478, 0.3315, 0.0972], ["H", "2i", 0.2435, -0.0042, 0.8118], ["H", "2i", 0.262, 0.7227, 0.973], ["H", "2i", 0.3928, 0.125, 0.9355], ["H", "2i", 0.4059, 0.6181, 0.0642], ["H", "2i", 0.4727, 0.4969, 0.2567], ["H", "2i", 0.4995, 0.393, 0.1265]], "relaxed_in": "r²SCAN+rVV10", "starting_structure": "a measured one from the Crystallography Open Database"}, "ground_state": {"method": "r²SCAN+rVV10", "program": "dft", "energy_above_hull_meV_per_atom": 299, "magnetic_order": "ferromagnetic", "kind_of_order_is_decided_in_this_method": false}, "notes_on_the_results": {"notes": ["Holes, whose edge lies at the zone-boundary point k = (0.5, −0.5, 0): 69 mₑ at 16° from b, 110 at 16° from [111] and 1100 at 20° from a, with a harmonic mean of 120. Their density-of-states mass, that of one band with both spins which would hold as many carriers as all their valleys do, is 11.5 mₑ. At the edge's own wavevector, the next band of its spin lies 0.13 eV lower. Among the states within 0.1 eV of the edge, that vertical distance falls to about 0.12 eV. The other spin's edge lies about 2.68 eV lower.", "HSE06 puts the conduction bottom at zone-boundary point k = (0.5, 0, −0.5), so the electrons' masses may differ from these.", "The gap of these bands, 1.73 eV, is well under HSE06's, 3.57, so their edges may be other states than the real ones, or have other shapes.", "The remaining notes are on the crystal's structure and ground state.", "Its volume ends 7% smaller than in the measured structure from which it began. The calculation leaves out thermal and zero-point expansion.", "The magnetic order is undecided, since the lowest states are too close to rank with confidence."]}, "run_times": {"this_property": ["r²SCAN+rVV10 single point with band energies, 5 runs (43 atoms, 96 k-points, spin-polarised): from 56 s (bands at 58 k-points) to 1.9 min (bands at 320 k-points) on 16 vCPUs (AMD EPYC), summing to 7.7 min.", "BoltzTraP2, band interpolation and Boltzmann transport (43 atoms, 8 bands, 442 irreducible k-points): 9 s on 4 vCPUs (AMD EPYC).", "Together these used 2.0 vCPU-hours."]}}